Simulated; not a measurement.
{"material": "PbHfO₃/CaZrO₃ on PbHfO₃(001)", "family": "junctions of perovskite oxides", "design": {"substrate": "PbHfO3", "face": "001", "first": "PbHfO3", "second": "CaZrO3"}, "junction": "PbHfO₃/CaZrO₃ on PbHfO₃(001)", "structure": "perovskite", "substrate": "PbHfO₃", "face": "(001)", "method": {"program": "dft", "version": "0.2.0 for most permittivities and relaxations of superlattices", "settings": "PAW at 520 eV. Each layer is relaxed in r²SCAN as a strained bulk crystal. Its band edges are those of a dielectric-dependent hybrid, which is PBE0 with its share of exact exchange set once to the inverse of the layer's electronic permittivity in r²SCAN. r²SCAN adds the shifts from a finer k-mesh and from spin–orbit coupling. The potentials at the atoms of an r²SCAN superlattice line up the two layers, whose middles are held while the interfaces relax, and the barriers are the mean of its two interfaces'."}, "check_against_measurements": {"summary": "The barrier for holes was compared with five measured junctions (Schafranek et al., 2011; Treske et al., 2015; Baniecki et al., 2017; Kim et al., 2019; Hoffmann et al., 2026), which are too few for a verdict. Two of the five are photoemission values that their authors think 0.3 and 0.4 eV too small, and two more junctions were left out since laboratories disagree. Its mean error was 0.58 eV in a value, more than the measured values' mean size of 0.34 eV, and 0.43 eV in a change between two junctions, which beats predicting no change (0.73 eV) only through one of the five. Two barriers calculated as 1.1 eV were measured as 0.16 and 0.30 eV, and one calculated as −0.54 eV as 0.15 eV. HSE06, which hadn't been chosen beforehand, did better on the same five, with 0.37 eV in a value and 0.16 eV in a change. The barrier for electrons did worse than predicting no change, with a mean error of 1.2 eV on six junctions, whose values were derived from valence offsets and gaps, or from tunnelling fits that their authors call underestimates (Kim et al., 2017 and 2019; Cho et al., 2021). Alloys and the gaps are unchecked.", "properties": {"barrier for holes": {"bar": "missed, with too few cases, an error in a change of 0.43 eV, against a bar of 0.35 and 0.73 for predicting no change, and an error in a value of 0.58 eV, against a bar of 0.17", "least_change_taken_as_resolved": "0.75 eV"}}, "failed": {"barrier for electrons": "an error in a change of 0.83 eV, against a bar of 0.13 and 0.27 for predicting no change"}}, "warnings": "An alloy is one small ordered cell, the interfaces are undoped, and the atoms don't vibrate. Whether a layer could be grown, or would relax its strain, separate or take another structure, is untested. Each bulk layer keeps a centre of inversion, so a ferroelectric is calculated unpolarised. The superlattice's free planes can polarise. In five junctions with a titanate, barring their moves in the plane changed the r²SCAN line-up by up to 0.05 eV. Relaxed in the DFT code's r²SCAN, eleven alloys' lattice constants lay from 0.1% below to 0.8% above the interpolated ones, so an alloy's strains can be out by that much. Two B cations in equal amounts are in rock-salt order, whose gap may be far from a random alloy's. The layers share an AO plane at one interface and a BO₂ plane at the other, and the barriers are the mean of the two. Those planes leave no charge even where the cations' valences differ, so any electron gas is left out.", "definitions": "The barrier for electrons is the second layer's conduction edge less the first's, and that for holes is the first's valence edge less the second's. Of the four methods, the last is the result, and the only one that the check against measurements speaks of. The substrate only sets the lattice in the plane. Strain is positive under tension, against a lattice that in an alloy is interpolated linearly between calculated ones.", "barriers_from_the_first_layer_into_the_second_eV": {"r²SCAN": {"electrons": 0.635, "holes": 0.572}, "HSE06": {"electrons": 0.829, "holes": 0.865}, "dielectric-dependent hybrid": {"electrons": 1.003, "holes": 1.142}, "that hybrid with spin–orbit coupling": {"electrons": 1.367, "holes": 1.128}}, "calculated_alignment": "straddling (type I)", "layers": [{"material": "PbHfO₃", "is_an_ordered_model_of_an_alloy": false, "strains_along_the_cell_vectors_in_the_plane_percent": [0.0, 0.0], "principal_strains_in_the_plane_percent": [0.0, 0.0], "strain_along_the_growth_percent": -0.1, "mean_bonds_A": {"Hf–O": 2.089}, "mean_B_O_B_angles_degrees": {"in the plane": 159.4, "across the plane": 159.1}, "electronic_permittivity_r2scan": 5.77, "share_of_exact_exchange": 0.173, "orbitals_of_the_edges_r2scan": {"valence": {"O 2p": 0.765, "Pb 6s": 0.226}, "conduction": {"O 2s": 0.151, "O 2p": 0.065, "Hf 5s": 0.009, "Hf 6s": 0.007, "Hf 5d": 0.074, "Pb 6p": 0.692}}, "gap_eV": {"r²SCAN": 3.124, "HSE06": 3.696, "dielectric-dependent hybrid": 3.843, "that hybrid with spin–orbit coupling": 3.484}, "structure_before_relaxing_A": {"symbols": ["O", "O", "O", "O", "O", "O", "O", "O", "O", "O", "O", "O", "Hf", "Hf", "Hf", "Hf", "Pb", "Pb", "Pb", "Pb"], "cell": [[5.814, 0.0, 0.0], [0.0, 5.814, 0.0], [0.0, 0.0, 8.222]], "positions": [[1.30815, 1.59885, -0.205556], [4.21515, 1.30815, 0.205556], [1.59885, 4.50585, -0.205556], [4.50585, 4.21515, 0.205556], [0.290692, 0.0, 2.0555], [2.616308, 2.907, 2.0555], [1.30815, 1.59885, 4.316556], [4.21515, 1.30815, 3.905444], [1.59885, 4.50585, 4.316556], [4.50585, 4.21515, 3.905444], [-0.290692, 0.0, 6.1665], [3.197692, 2.907, 6.1665], [0.0, 0.0, 0.0], [2.907, 2.907, 0.0], [0.0, 0.0, 4.111], [2.907, 2.907, 4.111], [2.907, 0.0, 2.0555], [0.0, 2.907, 2.0555], [2.907, 0.0, 6.1665], [0.0, 2.907, 6.1665]]}, "structure_after_relaxing_A": {"symbols": ["O", "O", "O", "O", "O", "O", "O", "O", "O", "O", "O", "O", "Hf", "Hf", "Hf", "Hf", "Pb", "Pb", "Pb", "Pb"], "cell": [[5.814, 0.0, 0.0], [0.0, 5.814, 0.0], [0.0, 0.0, 8.213996]], "positions": [[1.283316, 1.622323, 7.927614], [4.190316, 1.284677, 0.286381], [1.623684, 4.529323, 7.927614], [4.530684, 4.191677, 0.286381], [0.377226, 0.03562, 2.053499], [2.529774, 2.94262, 2.053499], [1.283316, 1.622323, 4.393379], [4.190316, 1.284677, 3.820616], [1.623684, 4.529323, 4.393379], [4.530684, 4.191677, 3.820616], [5.436774, -0.03562, 6.160497], [3.284226, 2.87138, 6.160497], [0.0, -0.0, 0.0], [2.907, 2.907, 0.0], [0.0, -0.0, 4.106998], [2.907, 2.907, 4.106998], [2.946276, -0.061024, 2.053499], [-0.039276, 2.845976, 2.053499], [2.867724, 0.061024, 6.160497], [0.039276, 2.968024, 6.160497]]}}, {"material": "CaZrO₃", "is_an_ordered_model_of_an_alloy": false, "strains_along_the_cell_vectors_in_the_plane_percent": [2.52, 2.52], "principal_strains_in_the_plane_percent": [2.52, 2.52], "strain_along_the_growth_percent": -1.41, "mean_bonds_A": {"Zr–O": 2.119}, "mean_B_O_B_angles_degrees": {"in the plane": 148.6, "across the plane": 142.6}, "electronic_permittivity_r2scan": 4.27, "share_of_exact_exchange": 0.234, "orbitals_of_the_edges_r2scan": {"valence": {"O 2p": 0.991, "Zr 4p": 0.008}, "conduction": {"O 2p": 0.026, "Zr 4d": 0.974}}, "gap_eV": {"r²SCAN": 4.331, "HSE06": 5.39, "dielectric-dependent hybrid": 5.988, "that hybrid with spin–orbit coupling": 5.979}, "structure_before_relaxing_A": {"symbols": ["O", "O", "O", "O", "O", "O", "O", "O", "O", "O", "O", "O", "Zr", "Zr", "Zr", "Zr", "Ca", "Ca", "Ca", "Ca"], "cell": [[5.814, 0.0, 0.0], [0.0, 5.814, 0.0], [0.0, 0.0, 7.901056]], "positions": [[1.30815, 1.59885, -0.197527], [4.21515, 1.30815, 0.197527], [1.59885, 4.50585, -0.197527], [4.50585, 4.21515, 0.197527], [0.2907, 0.0, 1.975264], [2.6163, 2.907, 1.975264], [1.30815, 1.59885, 4.148055], [4.21515, 1.30815, 3.753001], [1.59885, 4.50585, 4.148055], [4.50585, 4.21515, 3.753001], [-0.2907, 0.0, 5.925792], [3.1977, 2.907, 5.925792], [0.0, 0.0, 0.0], [2.907, 2.907, 0.0], [0.0, 0.0, 3.950528], [2.907, 2.907, 3.950528], [2.907, 0.0, 1.975264], [0.0, 2.907, 1.975264], [2.907, 0.0, 5.925792], [0.0, 2.907, 5.925792]]}, "structure_after_relaxing_A": {"symbols": ["O", "O", "O", "O", "O", "O", "O", "O", "O", "O", "O", "O", "Zr", "Zr", "Zr", "Zr", "Ca", "Ca", "Ca", "Ca"], "cell": [[5.814, 0.0, 0.0], [0.0, 5.814, 0.0], [0.0, 0.0, 7.90698]], "positions": [[1.186447, 1.722437, 7.470408], [4.093447, 1.184563, 0.436572], [1.720553, 4.629437, 7.470408], [4.627553, 4.091563, 0.436572], [0.626178, 0.237338, 1.976745], [2.280822, 3.144338, 1.976745], [1.186447, 1.722437, 4.390062], [4.093447, 1.184563, 3.516918], [1.720553, 4.629437, 4.390062], [4.627553, 4.091563, 3.516918], [5.187822, -0.237338, 5.930235], [3.533178, 2.669662, 5.930235], [0.0, 0.0, 0.0], [2.907, 2.907, 0.0], [0.0, 0.0, 3.95349], [2.907, 2.907, 3.95349], [2.96682, -0.257894, 1.976745], [-0.05982, 2.649106, 1.976745], [2.84718, 0.257894, 5.930235], [0.05982, 3.164894, 5.930235]]}}], "superlattice": {"thicknesses_A": {"CaZrO₃": 21.7, "PbHfO₃": 26.7}, "atoms_held": [1, 3, 6, 8, 11, 14, 17, 20, 23, 26, 29, 31, 34, 36, 39, 42, 45, 48, 51, 53, 56, 59, 63, 66, 70, 73, 76, 79, 82, 85, 89, 92, 95, 98, 102, 105, 108, 111, 115, 118], "structure_before_relaxing_A": {"symbols": ["O", "O", "O", "O", "O", "O", "O", "O", "O", "O", "O", "O", "O", "O", "O", "O", "O", "O", "O", "O", "O", "O", "O", "O", "O", "O", "O", "O", "O", "O", "O", "O", "O", "Zr", "Zr", "Zr", "Zr", "Zr", "Zr", "Zr", "Zr", "Zr", "Zr", "Zr", "Ca", "Ca", "Ca", "Ca", "Ca", "Ca", "Ca", "Ca", "Ca", "Ca", "Ca", "O", "O", "O", "O", "O", "O", "O", "O", "O", "O", "O", "O", "O", "O", "O", "O", "O", "O", "O", "O", "O", "O", "O", "O", "O", "O", "O", "O", "O", "O", "O", "O", "O", "O", "O", "O", "O", "O", "O", "Hf", "Hf", "Hf", "Hf", "Hf", "Hf", "Hf", "Hf", "Hf", "Hf", "Hf", "Hf", "Hf", "Pb", "Pb", "Pb", "Pb", "Pb", "Pb", "Pb", "Pb", "Pb", "Pb", "Pb", "Pb", "Pb"], "cell": [[5.814, 0.0, 0.0], [0.0, 5.814, 0.0], [0.0, 0.0, 48.439682]], "positions": [[1.186447, 1.722437, 48.00311], [1.186447, 1.722437, 7.470408], [1.186447, 1.722437, 15.377388], [4.093447, 1.184563, 8.343552], [4.093447, 1.184563, 16.250532], [1.720553, 4.629437, 48.00311], [1.720553, 4.629437, 7.470408], [1.720553, 4.629437, 15.377388], [4.627553, 4.091563, 8.343552], [4.627553, 4.091563, 16.250532], [0.626178, 0.237338, 1.976745], [0.626178, 0.237338, 9.883725], [0.626178, 0.237338, 17.790705], [2.280822, 3.144338, 1.976745], [2.280822, 3.144338, 9.883725], [2.280822, 3.144338, 17.790705], [1.186447, 1.722437, 4.390062], [1.186447, 1.722437, 12.297042], [1.186447, 1.722437, 20.204022], [4.093447, 1.184563, 3.516918], [4.093447, 1.184563, 11.423898], [4.093447, 1.184563, 19.330878], [1.720553, 4.629437, 4.390062], [1.720553, 4.629437, 12.297042], [1.720553, 4.629437, 20.204022], [4.627553, 4.091563, 3.516918], [4.627553, 4.091563, 11.423898], [4.627553, 4.091563, 19.330878], [5.187822, 5.576662, 5.930235], [5.187822, 5.576662, 13.837215], [3.533178, 2.669662, 5.930235], [3.533178, 2.669662, 13.837215], [3.533178, 2.669662, 21.744195], [0.0, 0.0, 0.0], [0.0, 0.0, 7.90698], [0.0, 0.0, 15.81396], [2.907, 2.907, 7.90698], [2.907, 2.907, 15.81396], [0.0, 0.0, 3.95349], [0.0, 0.0, 11.86047], [0.0, 0.0, 19.76745], [2.907, 2.907, 3.95349], [2.907, 2.907, 11.86047], [2.907, 2.907, 19.76745], [2.96682, 5.556106, 1.976745], [2.96682, 5.556106, 9.883725], [2.96682, 5.556106, 17.790705], [5.75418, 2.649106, 1.976745], [5.75418, 2.649106, 9.883725], [5.75418, 2.649106, 17.790705], [2.84718, 0.257894, 5.930235], [2.84718, 0.257894, 13.837215], [0.05982, 3.164894, 5.930235], [0.05982, 3.164894, 13.837215], [0.05982, 3.164894, 21.744195], [1.283316, 1.622323, 23.511312], [1.283316, 1.622323, 31.725308], [1.283316, 1.622323, 39.939304], [4.190316, 1.284677, 24.084075], [4.190316, 1.284677, 32.298071], [4.190316, 1.284677, 40.512067], [4.190316, 1.284677, 0.286381], [1.623684, 4.529323, 23.511312], [1.623684, 4.529323, 31.725308], [1.623684, 4.529323, 39.939304], [4.530684, 4.191677, 24.084075], [4.530684, 4.191677, 32.298071], [4.530684, 4.191677, 40.512067], [4.530684, 4.191677, 0.286381], [0.377226, 0.03562, 25.851193], [0.377226, 0.03562, 34.065189], [0.377226, 0.03562, 42.279185], [2.529774, 2.94262, 25.851193], [2.529774, 2.94262, 34.065189], [2.529774, 2.94262, 42.279185], [1.283316, 1.622323, 28.191073], [1.283316, 1.622323, 36.405069], [1.283316, 1.622323, 44.619065], [4.190316, 1.284677, 27.61831], [4.190316, 1.284677, 35.832306], [4.190316, 1.284677, 44.046302], [1.623684, 4.529323, 28.191073], [1.623684, 4.529323, 36.405069], [1.623684, 4.529323, 44.619065], [4.530684, 4.191677, 27.61831], [4.530684, 4.191677, 35.832306], [4.530684, 4.191677, 44.046302], [5.436774, 5.77838, 21.744195], [5.436774, 5.77838, 29.958191], [5.436774, 5.77838, 38.172187], [5.436774, 5.77838, 46.386183], [3.284226, 2.87138, 29.958191], [3.284226, 2.87138, 38.172187], [3.284226, 2.87138, 46.386183], [0.0, 0.0, 23.797694], [0.0, 0.0, 32.01169], [0.0, 0.0, 40.225686], [2.907, 2.907, 23.797694], [2.907, 2.907, 32.01169], [2.907, 2.907, 40.225686], [2.907, 2.907, 0.0], [0.0, 0.0, 27.904692], [0.0, 0.0, 36.118688], [0.0, 0.0, 44.332684], [2.907, 2.907, 27.904692], [2.907, 2.907, 36.118688], [2.907, 2.907, 44.332684], [2.946276, 5.752976, 25.851193], [2.946276, 5.752976, 34.065189], [2.946276, 5.752976, 42.279185], [5.774724, 2.845976, 25.851193], [5.774724, 2.845976, 34.065189], [5.774724, 2.845976, 42.279185], [2.867724, 0.061024, 21.744195], [2.867724, 0.061024, 29.958191], [2.867724, 0.061024, 38.172187], [2.867724, 0.061024, 46.386183], [0.039276, 2.968024, 29.958191], [0.039276, 2.968024, 38.172187], [0.039276, 2.968024, 46.386183]]}, "structure_after_relaxing_A": {"symbols": ["O", "O", "O", "O", "O", "O", "O", "O", "O", "O", "O", "O", "O", "O", "O", "O", "O", "O", "O", "O", "O", "O", "O", "O", "O", "O", "O", "O", "O", "O", "O", "O", "O", "Zr", "Zr", "Zr", "Zr", "Zr", "Zr", "Zr", "Zr", "Zr", "Zr", "Zr", "Ca", "Ca", "Ca", "Ca", "Ca", "Ca", "Ca", "Ca", "Ca", "Ca", "Ca", "O", "O", "O", "O", "O", "O", "O", "O", "O", "O", "O", "O", "O", "O", "O", "O", "O", "O", "O", "O", "O", "O", "O", "O", "O", "O", "O", "O", "O", "O", "O", "O", "O", "O", "O", "O", "O", "O", "O", "Hf", "Hf", "Hf", "Hf", "Hf", "Hf", "Hf", "Hf", "Hf", "Hf", "Hf", "Hf", "Hf", "Pb", "Pb", "Pb", "Pb", "Pb", "Pb", "Pb", "Pb", "Pb", "Pb", "Pb", "Pb", "Pb"], "cell": [[5.814, 0.0, 0.0], [0.0, 5.814, 0.0], [0.0, 0.0, 48.439682]], "positions": [[1.177399, 1.7692, 48.204679], [1.186447, 1.722437, 7.470408], [1.187388, 1.719872, 15.365967], [4.093447, 1.184563, 8.343552], [4.085284, 1.177504, 16.248445], [1.739342, 4.667229, 48.209126], [1.720553, 4.629437, 7.470408], [1.719859, 4.629862, 15.38731], [4.627553, 4.091563, 8.343552], [4.625154, 4.092919, 16.257235], [0.594584, 0.236, 1.991776], [0.626178, 0.237338, 9.883725], [0.623416, 0.254177, 17.790599], [2.311259, 3.136398, 1.986798], [2.280822, 3.144338, 9.883725], [2.280437, 3.13667, 17.789325], [1.185406, 1.71082, 4.391603], [1.186447, 1.722437, 12.297042], [1.090764, 1.801338, 20.165435], [4.071087, 1.154136, 3.527362], [4.093447, 1.184563, 11.423898], [4.082197, 1.222607, 19.320049], [1.718693, 4.618737, 4.388921], [1.720553, 4.629437, 12.297042], [1.653036, 4.605834, 20.110648], [4.647395, 4.060968, 3.527443], [4.627553, 4.091563, 11.423898], [4.554024, 4.160332, 19.334147], [5.179423, 5.569967, 5.935919], [5.187822, 5.576662, 13.837215], [3.538701, 2.663175, 5.934601], [3.533178, 2.669662, 13.837215], [3.456452, 2.970045, 21.781957], [-0.003271, -0.055397, 0.037322], [0.0, 0.0, 7.90698], [-0.003066, 0.008384, 15.81217], [2.907, 2.907, 7.90698], [2.906528, 2.899833, 15.812887], [-0.015073, -0.009116, 3.967165], [0.0, 0.0, 11.86047], [-0.024959, 0.015988, 19.746505], [2.915888, 2.898531, 3.963516], [2.907, 2.907, 11.86047], [2.868879, 2.857602, 19.768927], [2.933199, 5.543868, 1.956473], [2.96682, 5.556106, 9.883725], [2.960297, 5.521269, 17.782443], [5.778468, 2.632036, 1.957157], [5.75418, 2.649106, 9.883725], [5.749688, 2.681525, 17.825119], [2.839917, 0.25534, 5.923988], [2.84718, 0.257894, 13.837215], [0.062954, 3.160575, 5.925096], [0.05982, 3.164894, 13.837215], [0.033598, 3.186608, 21.814149], [1.211438, 1.685182, 23.432717], [1.283316, 1.622323, 31.725308], [1.281467, 1.642908, 39.945655], [4.150945, 1.267973, 24.096479], [4.190316, 1.284677, 32.298071], [4.236279, 1.343341, 40.509587], [4.147896, 1.279176, 0.429983], [1.568244, 4.49586, 23.451173], [1.623684, 4.529323, 31.725308], [1.62858, 4.550497, 39.944964], [4.513411, 4.199608, 24.110434], [4.530684, 4.191677, 32.298071], [4.489007, 4.248636, 40.50892], [4.553159, 4.174033, 0.431056], [0.375977, -0.101986, 25.846664], [0.377226, 0.03562, 34.065189], [0.377686, 0.125024, 42.273289], [2.546707, 2.991013, 25.845293], [2.529774, 2.94262, 34.065189], [2.533217, 3.036116, 42.276346], [1.315766, 1.589619, 28.195673], [1.283316, 1.622323, 36.405069], [1.313243, 1.622582, 44.56745], [4.199366, 1.29034, 27.634063], [4.190316, 1.284677, 35.832306], [4.303304, 1.415068, 44.038786], [1.598314, 4.502034, 28.209082], [1.623684, 4.529323, 36.405069], [1.600349, 4.531599, 44.568515], [4.506299, 4.2162, 27.613001], [4.530684, 4.191677, 35.832306], [4.422867, 4.320733, 44.042346], [5.384535, 5.592434, 21.790742], [5.443599, 5.722747, 29.957291], [5.436774, 5.77838, 38.172187], [5.526429, 5.980219, 46.391449], [3.293028, 2.913982, 29.959088], [3.284226, 2.87138, 38.172187], [3.194621, 3.06238, 46.403058], [-0.010447, 0.067186, 23.798746], [0.0, 0.0, 32.01169], [-0.005846, -0.0087, 40.219713], [2.893785, 2.891224, 23.784242], [2.907, 2.907, 32.01169], [2.913242, 2.898057, 40.221319], [2.901492, 2.85764, 0.037694], [0.005393, 0.033117, 27.906343], [0.0, 0.0, 36.118688], [-0.007005, -0.035867, 44.317371], [2.901115, 2.894489, 27.903232], [2.907, 2.907, 36.118688], [2.91724, 2.870891, 44.325312], [2.976087, 5.710661, 25.878808], [2.946276, 5.752976, 34.065189], [2.932211, 5.605244, 42.27746], [5.75804, 3.044402, 25.834133], [5.774724, 2.845976, 34.065189], [5.788493, 2.702602, 42.275021], [2.847554, -0.023595, 21.798307], [2.858784, 0.026786, 29.951382], [2.867724, 0.061024, 38.172187], [2.842547, -0.220747, 46.357706], [0.028497, 3.029155, 29.960343], [0.039276, 2.968024, 38.172187], [0.061473, 2.680154, 46.356176]]}}, "run_times": ["r²SCAN relaxation of a strained layer in the DFT code, 4 runs (20 atoms): 62 to 100 s each on 16 vCPUs (AMD EPYC, Intel Xeon).", "r²SCAN bands and permittivity of a strained layer in the DFT code, 2 runs (20 atoms): 87 to 128 s each on 16 vCPUs (Intel Xeon).", "r²SCAN, HSE06, dielectric-dependent hybrid and spin–orbit levels of a strained layer in the DFT code, 2 runs (20 atoms): 195 to 253 s each on 16 vCPUs (AMD EPYC, Intel Xeon).", "r²SCAN relaxation of the superlattice (120 atoms): 416 s on 16 vCPUs (Intel Xeon)."]}